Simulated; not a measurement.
{"step": "CH* → C* + H*", "face": "NiAl(110)", "about": "Part of a network of reactions for the thermal atomic layer deposition of NiAl on itself. The slab was cut from the crystal at rev-vdW-DF2's lattice (a = 2.881 Å), and is 6.2 Å thick, with its lowest 50% of atoms held and Al and Ni outermost. In rev-vdW-DF2 it had the lowest surface energy of 8 endings of 5 low-index faces that aren't polar, each in its smallest cell, at chemical potentials midway between those of the film's equilibria with its two neighbouring solids. In rev-vdW-DF2's tests of this slab with Cl, CO and an adatom, a finer k-mesh than the energies' moved an energy of adsorption by up to 0.02 eV (1.2%), a wider cell (where the site was the same) by 0.01 eV (1.1%), and more held layers by 0.04 eV (2.9%), where the percentages are of those energies' mean size.", "method": "Plane-wave PAW DFT in our DFT code. rev-vdW-DF2 made the structures and vibrations, from starts that learned potentials proposed, and r²SCAN+rVV10, optB88-vdW and RPBE are single points on those structures. optB88-vdW is close kin to rev-vdW-DF2, so their agreement shows little, and RPBE has no dispersion, so it binds large fragments too weakly. A star marks what is adsorbed. Each fragment is alone in its cell on a clean face, where a film that grows is crowded and rough. Energies are electronic, with no zero-point energy unless they say so. The slab is Al32Ni32, with its lowest 32 atoms held, in a cell of 0.94 nm² by 22.5 Å, with a dipole correction. Its k-mesh is 2×2 shifted for structures and 3×3 for energies, which are extrapolated from a Gaussian smearing of 0.2 eV. Each energy had a search for lower electronic states. rev-vdW-DF2's also tested for a magnet, and the other methods have spin only where it found one. Wavenumbers are with the slab held still, so by the reduced mass the stretch of a bond to one of its atoms is too low, by up to about half where that atom is much the lighter. Reactants and products are each at their lowest found, and apart, from runs that aren't among those timed here. Atoms count as bonded within 1.22 times the sum of their covalent radii plus 0.1 Å, and hollows of different stacking aren't told apart.", "search": "The learned potential PET-MAD began 18 scans and 40 guesses with the bonds half made, and refined the lowest, which it also tried at 24 other places. Another learned potential climbed from 32 copies of the lowest tops. DFT tried 1 of the lowest paths, and a lower one may exist. Moves between sites and conformers are taken to be faster than the step. One calculator jumped between all these structures, which is the likely cause of any warning on its trajectory's energy.", "known_errors": ["Against 15 barriers of small molecules on Ru, Rh, Ir and NiAl, derived from measurements (three are those of functionals that match molecular beams, one of them RPBE), the mean absolute error was 0.41 eV (46% of the mean size) in rev-vdW-DF2, 0.50 (55%) in r²SCAN+rVV10, 0.35 (39%) in optB88-vdW and 0.16 (18%) in RPBE. On average rev-vdW-DF2 put the 7 from the gas 0.56 eV (77%) too low, the 5 splittings on the surface 0.29 eV (31%) too low and the 3 recombinations 0.28 eV (22%) too high. In rev-vdW-DF2, 29 differences between them of over 0.2 eV (0.87 on average) were 58% off, and 86% had the right sign. So rev-vdW-DF2 missed our pass mark (0.2 eV and 25%, with differences under 50% off and 85% right in sign). RPBE met it. Trends between faces are barely tested. No measured case had a halogen, a precursor or a large ligand, or was on Mo or a silicide.", "A random 162 steps were searched again on PET-MAD alone, about three times as hard and from another seed. In rev-vdW-DF2 its top was over 0.1 eV lower (about 14% of a typical barrier) in 24, and that much higher in 11. Only 10 of the lower ones were converged saddles that lead to the products, and those were at most 0.5 eV lower.", "As a test of the program alone, VASP made r²SCAN+rVV10 single points on the same structures for 1099 steps of smaller fragments without spin. Its barriers differed from our DFT code's by a mean 0.004 eV (0.6% of their mean size), and by at most 0.03."], "outcome": "The top is a saddle that was converged on DFT's forces, with a negative curvature along its mode. DFT relaxations from its two sides gave the structures before and after it. Those could stop at 0.05 eV/Å, so either may be a shelf and no true minimum.", "top_above_the_reactants_eV": {"rev-vdW-DF2": 1.14, "r²SCAN+rVV10": 1.1, "optB88-vdW": 1.2, "RPBE": 1.28, "range": "0.18 eV, 15% of their mean size (0.10 eV without RPBE)"}, "reaction_energy_eV": {"rev-vdW-DF2": 0.27, "r²SCAN+rVV10": 0.14, "optB88-vdW": 0.32, "RPBE": 0.41, "range": "0.27 eV, 95% of their mean size (0.18 eV without RPBE)", "signs": "agree"}, "rates": {"about": "By transition-state theory, at kT/h over the highest in free energy of the top and the two sides, with no tunnelling, diffusion or count of equivalent paths. Where two fragments meet, a constant is per site, and is to be multiplied by both coverages. The adsorbate's atoms vibrate harmonically on a rigid slab, with imaginary modes and those under 50 cm⁻¹ raised to that, which understates the entropy of what is loosely bound.", "°C": [200, 300, 400], "forward": {"rev-vdW-DF2_zero_point_change_to_the_top_eV": -0.13, "rev-vdW-DF2_prefactor_over_the_top_at_300_°C_per_s": "1.4e+13", "log10_rate_constant_per_s": {"rev-vdW-DF2": [2.3, 4.2, 5.6], "r²SCAN+rVV10": [2.8, 4.7, 6.0], "optB88-vdW": [1.7, 3.8, 5.2], "RPBE": [0.9, 3.1, 4.6], "range": [1.9, 1.6, 1.4], "range_without_RPBE": [1.1, 0.9, 0.8]}}, "backward": {"rev-vdW-DF2_zero_point_change_to_the_top_eV": -0.03, "rev-vdW-DF2_prefactor_over_the_top_at_300_°C_per_s": "1.4e+13", "log10_rate_constant_per_s": {"rev-vdW-DF2": [4.1, 5.8, 6.9], "r²SCAN+rVV10": [3.2, 5.0, 6.3], "optB88-vdW": [4.0, 5.7, 6.9], "RPBE": [4.2, 5.8, 7.0], "range": [1.0, 0.8, 0.7], "range_without_RPBE": [0.9, 0.8, 0.6]}}}, "in_rev-vdW-DF2": {"apart": {"CH*": "C to 2 Al and 2 Ni", "C*": "C to 3 Al and 2 Ni", "H*": "H to 1 Al and 2 Ni"}, "along_the_path": {"before": {"eV_against_the_top_on_the_structures_mesh": -1.19, "parting_C1–H2_Å": 1.11, "bonded": "C to 2 Al and 2 Ni"}, "top": {"eV_against_the_top_on_the_structures_mesh": 0.0, "parting_C1–H2_Å": 1.72, "bonded": "C to 3 Al and 2 Ni; H to 1 Ni"}, "after": {"eV_against_the_top_on_the_structures_mesh": -0.81, "parting_C1–H2_Å": 3.19, "bonded": "C to 3 Al and 2 Ni; H to 2 Ni"}}, "at_the_top": {"bonds_to_the_slab_Å": {"C1–Ni(s)": [1.83, 1.83], "C1–Al(s)": [2.07, 2.07, 2.44], "H2–Ni(s)": [1.52]}, "bader_charge_e": -1.72, "bader_charges_e": {"C1": -1.67, "H2": -0.04}, "work_function_eV": {"clean": 4.89, "with_it": 4.83}, "d_band_centre_of_the_bonded_atoms_when_clean_eV": -1.53, "largest_move_of_a_slab_atom_Å": 0.37, "wavenumbers_cm-1": "838i 316 331 480 720 1750", "structure_Å": "C1 0.00 0.00 0.45; H2 -0.80 -1.14 1.46; Al(s) 0.01 0.01 -1.99; Al(s) -1.63 1.21 0.02; Al(s) 1.68 -1.13 0.02; Ni(s) 1.02 1.45 -0.01; Ni(s) -1.02 -1.44 -0.01"}}, "run_times": ["a search for a fragment's poses with the learned potential PET-MAD (66 atoms): 108 s on 16 vCPUs (AMD EPYC).", "a search for a step's saddles with the learned potential PET-MAD (66 atoms): 240 s on 16 vCPUs (AMD EPYC).", "rev-vdW-DF2 search for a saddle and its ends in our DFT code, with the learned potential PET-MAD choosing the steps (66 atoms): 307 s on 16 vCPUs (AMD EPYC).", "rev-vdW-DF2 relaxation of a slab in our DFT code (64 atoms): 23 s on 16 vCPUs (AMD EPYC).", "rev-vdW-DF2 single point on a slab in our DFT code, with a search for lower electronic states, 3 runs (64 to 66 atoms): 11 to 239 s each on 16 vCPUs (AMD EPYC).", "r²SCAN+rVV10 single point on a slab in our DFT code, with a search for lower electronic states, 2 runs (64 to 66 atoms): 71 to 90 s each on 16 vCPUs (AMD EPYC).", "optB88-vdW single point on a slab in our DFT code, with a search for lower electronic states, 2 runs (64 to 66 atoms): 18 to 39 s each on 16 vCPUs (AMD EPYC).", "RPBE single point on a slab in our DFT code, with a search for lower electronic states, 2 runs (64 to 66 atoms): 17 to 36 s each on 16 vCPUs (AMD EPYC).", "searches for saddles and their ends with a learned potential, and not DFT (66 atoms): 18 s on one shared H100.", "rev-vdW-DF2 force constants of an adsorbate by finite differences in our DFT code (66 atoms): 116 s on 16 vCPUs (AMD EPYC)."]}